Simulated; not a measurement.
{"formula": "CuSeO4·H2O", "space_group": "P-1", "property": "band gap", "method": {"name": "HSE06, without phonons or spin–orbit coupling", "program": "dft", "known_error": "In our tests on nine magnetic oxides of copper, HSE06's gap was always wider than the measured one, by 1.4 eV on average."}, "notes": ["Whether the gap is direct is judged in the zone of the magnetic cell, which is twice as large as the crystal's primitive cell and folds its bands.", "Excitations within a partly filled d shell can absorb light far below this gap.", "The remaining notes are on the crystal's structure and ground state.", "r²SCAN can choose the wrong magnetic order, or give one to a crystal that really has none."], "values": {"band_gap_eV": 4.29, "gap_type": "indirect", "least_direct_gap_eV": 4.33, "sizes_of_the_largest_moments_within_atomic_spheres_μB": {"Cu": 0.79}}, "structure": {"cell": {"a": 5.1, "b": 5.562, "c": 7.463, "alpha": 103.17, "beta": 106.22, "gamma": 98.03}, "sites": [["Cu", "1a", 0, 0, 0], ["Cu", "1h", 0.5, 0.5, 0.5], ["H", "2i", -0.0277, 0.3287, 0.3346], ["H", "2i", 0.0906, 0.522, 0.2331], ["Se", "2i", 0.4312, 0.1269, 0.7695], ["O", "2i", 0.1302, 0.3836, 0.2899], ["O", "2i", 0.2197, 0.8082, 0.1532], ["O", "2i", 0.3043, 0.8395, 0.6255], ["O", "2i", 0.3251, 0.1794, 0.9623], ["O", "2i", 0.3316, 0.3372, 0.6557]], "relaxed_in": "r²SCAN", "starting_structure": "a measured one from the Crystallography Open Database"}, "ground_state": {"method": "r²SCAN", "program": "dft", "energy_above_hull_meV_per_atom": 0, "band_gap_eV": 1.49, "magnetic_order": "antiferromagnetic"}, "run_times": {"this_property": ["HSE06 single point with band energies (36 atoms, 24 k-points, bands at 5 k-points, spin-polarised): 1.8 min on 16 vCPUs (AMD EPYC)."]}}